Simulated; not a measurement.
{"material": "amorphous Hf₆₇Si₂₈Al₅ oxynitride with 50% N", "nominal_atomic_percent": {"Al": 1.94, "Hf": 25.97, "N": 30.62, "O": 30.62, "Si": 10.85}, "how_its_cells_were_made": "The learned potential PET-MAD-S 1.6 cooled 6 melts of about 98 atoms (starting temperature 4200 to 4500 K) at 93 to 99 K/ps, with its pressure corrected to DFT's, to 45% of their starting temperature, and then to 300 K in a few ps. VASP, in r²SCAN+rVV10 without spin, then relaxed each glass's atoms and volume at 0 K. Springs kept the hot anions from pairing. So fast a quench leaves more disorder than a real glass has, and the composition may really crystallise or unmix.", "cells": 6, "density": {"method": "The volume that VASP's r²SCAN+rVV10 gave after the learned potential's quench.", "known_error": "It was 4% from the measured density (root mean square) in 45 oxide glasses and dense films.", "g_per_cm3": 7.84}, "thermal_conductivity": {"method": "Calculated by the harmonic theory of Allen and Feldman, in r²SCAN+rVV10 without spin, by our plane-wave PAW DFT code. That relaxed each cell's atoms again at its volume, to 0.003 eV/Å, and found its force constants by perturbation theory, at 500 eV and Γ. They were interpolated to 4×4×4 wavevectors, with the long-ranged forces of the Born charges. A mode's diffusivity sums its couplings to the others by the heat flux, and we gave that sum's delta function a Gaussian's standard deviation of 1.3 meV, which is four spacings of the lower half of the modes. The modes have Bose–Einstein statistics, and the structure is frozen at every temperature. Anharmonicity, the long free paths of sound waves, any electrons' heat and a film's interfaces are left out.", "known_error": "It usually reads low, and it failed its check on films. For about 55 bulk oxide glasses at room temperature, it gave a median 0.8 of the measured value, and 0.65 to 1.1 for eight in ten. About a quarter of those were measured as diffusivities, which we multiplied by our own heat capacities. For 19 oxide and nitride films the median was 0.8 too, but that range was 0.5 to 1.6, and it predicted the changes between one laboratory's films no better than assuming none. In–Zn and In–Ga–Zn oxides read 0.45 to 0.75, and no oxide of Hf or Zr could be checked. Other temperatures are nearly unchecked, and the cold values can be much lower still, as Si₃N₄'s was at 100 K.", "numerical_tests": "In tests on three to fourteen oxide cells each, other k-points, a higher cutoff or HSE06 moved the value at 300 K by under 2%. Twice the atoms moved Al₂O₃'s by 2%, and SiO₂'s by −1 ± 8%. VASP's force constants, with our own sum, agreed within 3% in two cells.", "cautions": ["Some of these results are doubtful; see the notes after them."], "at_300_k_w_per_m_k": 0.701, "its_standard_error_over_the_cells": 0.008, "by_cell_at_300_k_w_per_m_k": {"1": 0.696, "2": 0.713, "3": 0.723, "4": 0.666, "5": 0.71, "6": 0.698}, "thermal_diffusivity_at_300_k_mm2_per_s": 0.305, "by_temperature_w_per_m_k": {"100 K": 0.336, "150 K": 0.462, "200 K": 0.564, "250 K": 0.642, "300 K": 0.701, "400 K": 0.779, "500 K": 0.825, "600 K": 0.853}, "notes_on_the_results": {"cautions": ["In cells 2 and 5, some interpolated modes away from Γ are imaginary, and are left out."]}}, "minimum_thermal_conductivity": {"method": "Cahill and Pohl's formula, for comparison, with the speeds of sound from Voigt's averages of VASP's r²SCAN+rVV10 elastic constants. For those a learned potential proposed how the ions follow a strain.", "known_error": "For about 75 oxides and nitrides, the value at 300 K was a median 1.0 times the measured one, and 0.7 to 1.6 for eight in ten. Such cells' Young's moduli average about a fifth under the measured ones, so the speeds are probably a tenth low.", "longitudinal_and_transverse_speeds_km_per_s": [5.19, 2.81], "at_300_k_w_per_m_k": 0.98, "at_high_temperature_w_per_m_k": 1.1}, "thermodynamics": {"method": "Our harmonic sums over the same r²SCAN+rVV10 modes of our DFT code, at constant volume.", "known_error": "They weren't checked against measurements. They leave out anharmonicity, expansion, the glass transition and the configurational entropy.", "heat_capacity_j_per_g_k": {"100 K": 0.118, "150 K": 0.176, "200 K": 0.224, "250 K": 0.263, "300 K": 0.293, "400 K": 0.335, "500 K": 0.36, "600 K": 0.376}, "vibrational_entropy_at_300_k_j_per_k_and_mole_of_atoms": 18.0, "zero_point_energy_mev_per_atom": 80.0}, "vibrations": {"method": "Our sums over the same harmonic r²SCAN+rVV10 modes and Allen–Feldman diffusivities of our DFT code, with the cells pooled. A participation ratio is 1 where all atoms share a mode's energy equally.", "known_error": "They weren't checked against measurements. In four cells of various glasses, VASP's wavenumbers agreed within about 5 cm⁻¹ (root mean square). So small a cell describes the lowest band poorly, and overstates a localised mode's participation ratio.", "columns": ["per cent of the modes", "their mean diffusivity in mm²/s", "per cent of the conductivity at 300 K", "their mean participation ratio at Γ", "per cent of the infrared intensity at Γ, by the Born charges of every cell"], "by_wavenumber_per_cm": {"0 to 100": [8.8, 0.528, 21.6, 0.19, 0.6], "100 to 200": [17.4, 0.315, 24.8, 0.24, 3.5], "200 to 300": [12.3, 0.24, 12.4, 0.32, 8.8], "300 to 400": [12.0, 0.276, 12.4, 0.33, 15.0], "400 to 500": [12.0, 0.282, 11.0, 0.31, 15.8], "500 to 600": [11.3, 0.278, 8.5, 0.3, 16.0], "600 to 700": [7.9, 0.278, 4.9, 0.25, 10.1], "700 to 800": [6.2, 0.209, 2.3, 0.19, 8.5], "800 to 900": [5.1, 0.176, 1.2, 0.13, 8.5], "900 to 1000": [4.6, 0.137, 0.7, 0.1, 8.0], "1000 to 1100": [1.9, 0.101, 0.2, 0.06, 4.0], "1100 to 1200": [0.5, 0.043, 0.0, 0.02, 0.9], "1200 to 1300": [0.1, 0.048, 0.0, 0.02, 0.2]}}, "dielectric_response": {"method": "Perturbation theory in r²SCAN+rVV10 by our DFT code, on a shifted 2×2×2 mesh, with the ions' part from the harmonic modes at Γ. One soft mode can dominate that part in a cell, so these are medians over every cell.", "known_error": "These weren't themselves checked against measurements. In 356 oxide cells both constants were a median 2% above those of a method in VASP, whose static constant erred by about 25% against measured oxides. That one was 1.6 to 1.8 times too high for five of nine films with much La or Zr, and only 0.4 to 0.6 of the four highest measured constants, those of Nb₂O₅, SrTa₂O₆, LaLuO₃ and a bismuth borate.", "electronic_dielectric_constant": 5.02, "static_dielectric_constant": 17.7, "mean_born_charges_e": {"Al": 3.03, "Hf": 4.68, "N": -2.93, "O": -2.45, "Si": 3.44}}, "run_times": ["r²SCAN+rVV10 relaxation, perturbation theory with a field and Allen–Feldman sums in our DFT code, 6 runs (98 to 101 atoms): 671 to 770 s each on 16 vCPUs (AMD EPYC)."]}